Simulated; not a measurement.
{"formula": "Sr2NbVO6", "space_group": "I4/m", "property": "infrared spectrum", "method": {"name": "r²SCAN+U (U = 1 eV on V), from the harmonic vibrations at Γ and the Born charges, with those charges from Berry phases, and with the electronic permittivity in HSE06", "program": "dft", "known_error": "In our tests of r²SCAN on 200 measured infrared and Raman lines of 41 crystals, half of the frequencies were within 1.6% and nine in ten within 7%, soft ones worst, but no intensity was compared with a measurement; none of those tests was on a magnet."}, "notes": ["In our tests HSE06's electronic permittivity was 5% below the measured one in MnO, and 7 to 25% below PBEsol+U's in four oxides.", "By symmetry, the optical modes are 3Ag + 3Bg + 3Eg, seen in Raman spectra alone; 4Au + 5Eu, seen in infrared spectra alone; and Bu, seen in neither.", "Only a few kinds of bond are examined in naming a mode's motion, so it may also stretch others.", "The magnetic order has less symmetry than the atoms, and the modes are averaged over its domains, so any splitting that it causes is left out.", "The lines are at their harmonic, transverse frequencies. Stability away from Γ wasn't calculated. Intensities are areas, averaged over directions and for a mole of the formula as it's written. A relative one has the largest as 100, and is null where symmetry forbids the line. Brackets give the direction of the field that is absorbed. Only the main shares of the kinetic energy are given.", "The remaining notes are on the crystal's structure and ground state.", "In our tests on oxides, the gap in r²SCAN with a U missed measured ones by 0.5 eV on average, and was about as often too wide as too narrow.", "r²SCAN+U can choose the wrong magnetic order, or give one to a crystal that really has none.", "With a U, an order of the d orbitals can distort a crystal far more than it really does."], "caution": "Some of these results are doubtful; see the notes after them.", "values": {"infrared_active_lines": 9, "strongest_line_cm-1": 555, "its_intensity_km_per_mol": 3524, "total_intensity_km_per_mol": 14199, "highest_polar_longitudinal_frequency_cm-1": 780, "lines": [{"frequency_cm-1": 61, "symmetry": "Eg", "relative_intensity": null, "raman_active": true, "kinetic_energy": "O 92%"}, {"frequency_cm-1": 138, "symmetry": "Eg", "relative_intensity": null, "raman_active": true, "kinetic_energy": "Sr 92%"}, {"frequency_cm-1": 138, "symmetry": "Eu (⊥ c)", "relative_intensity": 27, "raman_active": false, "kinetic_energy": "Sr 57%, O 26%"}, {"frequency_cm-1": 143, "symmetry": "Bg", "relative_intensity": null, "raman_active": true, "kinetic_energy": "Sr 100%"}, {"frequency_cm-1": 166, "symmetry": "Au (∥ c)", "relative_intensity": 9, "raman_active": false, "kinetic_energy": "Sr 58%, O 20%"}, {"frequency_cm-1": 171, "symmetry": "Ag", "relative_intensity": null, "raman_active": true, "kinetic_energy": "O 100%"}, {"frequency_cm-1": 229, "symmetry": "Eu (⊥ c)", "relative_intensity": 81, "raman_active": false, "kinetic_energy": "O 75%"}, {"frequency_cm-1": 298, "symmetry": "Eu (⊥ c)", "relative_intensity": 74, "raman_active": false, "kinetic_energy": "O 73%, Nb 20%"}, {"frequency_cm-1": 309, "symmetry": "Bu", "relative_intensity": null, "raman_active": false, "kinetic_energy": "O 100%"}, {"frequency_cm-1": 336, "symmetry": "Au (∥ c)", "relative_intensity": 23, "raman_active": false, "kinetic_energy": "Nb 59%, O 25%, V 15%"}, {"frequency_cm-1": 364, "symmetry": "Au (∥ c)", "relative_intensity": 33, "raman_active": false, "kinetic_energy": "V 64%, O 35%", "motion": "stretches V–O"}, {"frequency_cm-1": 372, "symmetry": "Eu (⊥ c)", "relative_intensity": 10, "raman_active": false, "kinetic_energy": "V 62%, Nb 33%"}, {"frequency_cm-1": 423, "symmetry": "Eg", "relative_intensity": null, "raman_active": true, "kinetic_energy": "O 100%"}, {"frequency_cm-1": 434, "symmetry": "Bg", "relative_intensity": null, "raman_active": true, "kinetic_energy": "O 100%"}, {"frequency_cm-1": 555, "symmetry": "Eu (⊥ c)", "relative_intensity": 100, "raman_active": false, "kinetic_energy": "O 98%", "motion": "stretches Nb–O and V–O"}, {"frequency_cm-1": 564, "symmetry": "Au (∥ c)", "relative_intensity": 46, "raman_active": false, "kinetic_energy": "O 96%", "motion": "stretches Nb–O and V–O"}, {"frequency_cm-1": 565, "symmetry": "Bg", "relative_intensity": null, "raman_active": true, "kinetic_energy": "O 100%", "motion": "stretches Nb–O and V–O"}, {"frequency_cm-1": 614, "symmetry": "Ag", "relative_intensity": null, "raman_active": true, "kinetic_energy": "O 100%", "motion": "stretches Nb–O and V–O"}, {"frequency_cm-1": 805, "symmetry": "Ag", "relative_intensity": null, "raman_active": true, "kinetic_energy": "O 100%", "motion": "stretches Nb–O and V–O"}]}, "structure": {"cell": {"a": 5.546, "c": 8.082}, "sites": [["Sr", "4d", 0, 0.5, 0.25], ["Nb", "2a", 0, 0, 0], ["V", "2b", 0, 0, 0.5], ["O", "4e", 0, 0, 0.2454], ["O", "8h", 0.2149, 0.2863, 0]], "relaxed_in": "r²SCAN+U (U = 1 eV on V)", "starting_structure": "a calculated one from the Alexandria database"}, "ground_state": {"method": "r²SCAN+U", "program": "dft", "energy_above_hull_meV_per_atom": 0, "magnetic_order": "antiferromagnetic"}, "notes_on_the_results": {"notes": ["The second strongest line, at 229 cm⁻¹, is 81% as strong as the strongest, so a small error could make them change places.", "The Born charges, as means over directions and each element's atoms, are 2.54 for Sr, 7.58 for Nb, 4.12 for V and −2.80 for O. A line's dipole needn't follow from the mean Born charges, since their principal values run from 2.93 to 4.72 for V and from −5.07 to −1.67 for O.", "The remaining notes are on the crystal's structure and ground state.", "The crystal's relaxation began in space group C2/m with 10 atoms in the primitive cell, and ended within 0.03 Å of the higher symmetry of space group I4/m.", "Against the structure on which the magnetic orders were first compared, the lowest one's relaxation strains the crystal by up to 1.7% and shifts atoms by up to 0.21 Å."]}, "run_times": {"this_property": ["r²SCAN+U finite-difference Γ-point phonons with their ground state (20 atoms, 150 k-points, spin-polarised): 98 min on 16 vCPUs (Intel Xeon).", "r²SCAN+U single point with Berry-phase polarisation, 31 runs (20 atoms, 245 k-points, spin-polarised): 43 s to 3.4 min each on 16 vCPUs, summing to 64 min.", "HSE06 single point (20 atoms, 36 k-points, spin-polarised): 40 min on 16 vCPUs (AMD EPYC).", "HSE06 DFPT permittivity and Born charges with their ground state (20 atoms, 36 k-points, further k-points of its own for the field's response, spin-polarised): 18 min on 32 vCPUs (Intel Xeon).", "Together these used 64 vCPU-hours."]}}